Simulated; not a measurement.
{"formula": "YCuOS", "space_group": "P4/nmm", "property": "band gap under pressure", "method": {"name": "r²SCAN, from cells of slightly less and more volume with the shape and atoms relaxed, at 0 K", "program": "dft", "known_error": "In our tests of r²SCAN on nine mostly stiff crystals without moments, the gap's dE/d ln V was on average 1.0 eV from the measured one and its dE/dP 7 meV per GPa, though a soft crystal's error per GPa can be many times that."}, "notes": ["The remaining notes are on the crystal's structure and ground state.", "r²SCAN puts Cu's and Ag's filled d levels too high, so such a compound's gap is typically 0.6 to 1.1 eV too narrow, and can close."], "structure": {"origin_choice": 2, "cell": {"a": 3.809, "c": 8.348}, "sites": [["Y", "2c", 0.25, 0.25, 0.3636], ["Cu", "2a", 0.75, 0.25, 0], ["O", "2b", 0.75, 0.25, 0.5], ["S", "2c", 0.25, 0.25, 0.8262]], "relaxed_in": "r²SCAN", "starting_structure": "a calculated one from the Open Quantum Materials Database"}, "values": {"gap_slope_with_pressure_meV_per_GPa": 52.2, "gap_slope_with_log_volume_eV": -5.09, "least_direct_gap_slope_with_log_volume_eV": -5.09, "hydrostatic_bulk_modulus_GPa": 97.5}, "ground_state": {"method": "r²SCAN", "program": "dft", "energy_above_hull_meV_per_atom": 36, "band_gap_eV": 1.95, "magnetic_order": "none"}, "notes_on_the_results": {"notes": ["With 2% less and more volume (steps of 0.02 in ln V), and the shape and atoms relaxed, the pressure changes by +2.03 and −1.86 GPa, which is a bulk modulus of 97.5 GPa. Each 1% of volume changes a by 0.25% and c by 0.50%.", "The r²SCAN gap changes by +102 meV when squeezed and by −102 meV when stretched, so dE/d ln V is −5.09 eV and dE/dP is 52.2 meV per GPa.", "The gap stays direct, so the least direct gap has nearly the same slope."]}, "run_times": {"this_property": ["r²SCAN relaxation in a fixed cell, 5 runs (8 atoms, 294 k-points): from 10 s (1 step) to 21 s (4 steps) on 4 vCPUs (AMD EPYC), summing to 77 s.", "r²SCAN single point with band energies, 3 runs (8 atoms, 72 k-points, bands at 26 k-points): 6 to 8 s each on 4 vCPUs (AMD EPYC), summing to 21 s.", "Together these used 6.5 vCPU-minutes."]}}